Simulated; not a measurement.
{"formula": "NbMn2P12", "space_group": "C2/c", "property": "magnetic ordering temperature, exchange couplings and magnons", "method": {"name": "r²SCAN linear response, with a classical Monte Carlo", "program": "The DFT code and UppASD 6.0.2", "known_error": "On insulators it came within a fifth of the measured ordering temperature for 10 of 16 in our first test, but within a quarter for only 3 of 11 in a second, where it gave 0.5 to 5 times the measured one."}, "notes": ["These values belong to the calculated collinear order, which may well not be the real one, and another order would have others.", "The spins are turned slightly, with all the electrons free to relax, and the energy is mapped on E = −Σ J e·e over pairs of unit vectors, so a positive J favours parallel spins.", "The magnons are from linear spin-wave theory without anisotropy.", "The response is on a k-mesh of 72 points, with 312 empty bands and a smearing of 0.05 eV.", "The Curie–Weiss temperature is much rougher than an ordering temperature, and can have the wrong sign where couplings compete.", "A coupling's neighbours are the number of such pairs that an atom of its first site has, on average.", "With the same couplings, quantum spins S would have mean-field and Curie–Weiss temperatures (S + 1)/S times as large as these classical ones.", "The remaining notes are on the crystal's structure and ground state.", "r²SCAN can choose the wrong magnetic order, or give one to a crystal that really has none."], "caution": "Some of these results are doubtful; see the notes after them.", "values": {"neel_temperature_K": 41, "mean_field_temperature_K": 95, "curie_weiss_temperature_K": -96, "model_keeps_the_order": true, "magnon_bandwidth_meV": 69, "fastest_magnon_speed_km_per_s": 54, "slowest_magnon_speed_km_per_s": 13, "mean_spins_with_what_they_induce_μB": {"Nb": 0.75}, "chief_couplings": [{"pair": "Nb–Nb", "distance_Å": 5.79, "neighbours": 2, "spins": "opposed", "J_meV": -10.7}, {"pair": "Nb–Nb", "distance_Å": 5.79, "neighbours": 2, "spins": "parallel", "J_meV": -0.5}, {"pair": "Nb–Nb", "distance_Å": 6.39, "neighbours": 2, "spins": "opposed", "J_meV": -0.7}, {"pair": "Nb–Nb", "distance_Å": 7.52, "neighbours": 2, "spins": "opposed", "J_meV": -0.5}]}, "structure": {"cell": {"a": 16.126, "b": 5.79, "c": 10.662, "beta": 115.74}, "sites": [["Nb", "4e", 0, 0.1965, 0.25], ["Mn", "8f", 0.1816, 0.3106, 0.0469], ["P", "8f", 0.0333, 0.4484, 0.9297], ["P", "8f", 0.0637, 0.1481, 0.6664], ["P", "8f", 0.1188, 0.0492, 0.5083], ["P", "8f", 0.1572, 0.3276, 0.2434], ["P", "8f", 0.1788, 0.3254, 0.8381], ["P", "8f", 0.2264, 0.3219, 0.5739]], "relaxed_in": "r²SCAN", "starting_structure": "a calculated one from the Materials Project"}, "ground_state": {"method": "r²SCAN", "program": "dft", "energy_above_hull_meV_per_atom": 0, "magnetic_order": "antiferromagnetic"}, "notes_on_the_results": {"notes": ["In this calculation it is an insulator. That is judged on a k-mesh, between whose points so narrow a gap may close.", "All of one atom's couplings add up to: Nb +24.5 meV. In such a sum each counts as positive where it favours this order. The model fades them out between 7 and 14 Å, and each sum is of the faded ones, though the chief couplings are given whole. In the model, parallel spins lie 25 meV per spin above this order, with the structure held.", "In the model this order is stable against every small turn, so no spiral, canting or other order lies lower.", "The remaining notes are on the crystal's structure and ground state.", "Calculated moments can open a gap as narrow as this crystal's in one that is really a metal, as r²SCAN's do in TaSe₂, though a real gap may also be wider."]}, "run_times": {"this_property": ["r²SCAN single point (30 atoms, 36 k-points, spin-polarised, light settings): 14 s on 16 vCPUs (AMD EPYC).", "r²SCAN single point with exchange couplings (30 atoms, 72 k-points, spin-polarised): 10 min on 16 vCPUs (AMD EPYC).", "UppASD, classical Heisenberg Monte Carlo temperature scan with the model's ground state and spin waves (2 spins and 48 couplings per cell, supercells of some thousands of spins): 23 s on 16 vCPUs (AMD EPYC).", "Together these used 2.9 vCPU-hours."]}}